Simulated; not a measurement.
{"subject": "Diffusion of B along the Σ9 (221)[1-10] symmetric tilt boundary of W (bcc)", "series": ["Solutes and the host's own atoms diffusing along the Σ9 (221)[1-10] symmetric tilt boundary of W (bcc), in which the moving element changes", "Diffusion of B along grain boundaries of W (bcc), in which the boundary changes", "Diffusion of B along the Σ9 (221)[1-10] symmetric tilt boundary of metals, in which the host changes"], "method": "Plane-wave PAW r²SCAN, at a cutoff of 330 eV, with no spin–orbit coupling, zero-point energy, tunnelling or entropy. The periodic cell has 148 sites and one defect, 7.1 Å from its images. Its size is fixed, as are the atoms at its second boundary, 13.3 Å away. The perfect crystal's cell has 128 sites, and meshes that are about as dense. A learned potential proposed the defect's forms and the hops between them, some of several atoms at once, within about 4.5 Å of the boundary. An optimiser of ours then relaxed on r²SCAN's forces the forms that might be lowest, and the forms and saddles of the lowest routes, aiming at 0.03 eV/Å, on 4 k-points and with a Gaussian smearing of 0.25 eV. Those runs had no spin. For some lesser hop it found only a path that stays under the route's top, and no saddle. Hops in which atoms pass from site to site in a ring round the cell were left out. Each relaxed hop was traced from end to end, in steps that move no atom by more than about 1 Å, so a short one may have no points but its ends and its top. No frequencies were calculated. Each energy is a single point on 23 k-points, with a search for lower electronic states, extrapolated from a smearing of 0.15 eV. There the program solves a few k-points and interpolates to the rest, and the search's trials take a coarser mesh. The other methods are such single points on r²SCAN's deciding structures, on 23 k-points, scaled to their own volume of W: PBEsol (330 eV, lengths × 0.9952) and RPBE (330 eV, lengths × 1.0091). Lengths, charges and moments are r²SCAN's. A route is a chain of hops that carries B on without end, at least partly along the named direction, and its migration barrier is its highest point over that defect's lowest form. Each activation energy counts from the lowest state in its own cell, so where the boundary binds the mover it can have a higher one than the crystal and still carry more. An activation energy adds the cost of forming that defect from the lowest state of B in the same cell, with the host's atoms taken from or given to the perfect crystal. B was made to travel only as an interstitial.", "known_errors": "In random cases without a gap, a second search, twice as hard and on another potential, changed the easiest direction's value by 0.03 eV on average (2% of the mean value), and by over 0.1 eV in 4 of 32, and the other direction's by 0.02 eV on average (1% of the mean value), and by over 0.1 eV in 3 of 32. In tests, mostly of metals' grain boundaries, a new search in a cell of about twice the area changed the easiest direction's value by 0.15 eV on average (8% of the mean value), and by over 0.1 eV in 7 of 12, and the other direction's by 0.13 eV on average (6% of the mean value), and by over 0.1 eV in 3 of 11. One ordered boundary or interface at 0 K isn't a real one, which is more disordered and has many routes.", "lab_check": "This sort missed its lab check, of activation energies in metals. Differences between guests in one metal were off by 0.41 eV, or 148% of their measured size. Differences between metals' self-diffusion were off by 0.50 eV, or 54% of their measured size. Most guests' measurements are of the triple product, which includes segregation, and were compared with the route's top over the guest in the perfect crystal. The median of three of our higher-energy boundaries stood for a polycrystal. Each was taken in its easiest direction, though a real polycrystal needs the harder ones too.", "clean_boundary": {"method": "r²SCAN", "crystal": "bcc", "sigma": 9, "disorientation_deg": 38.94, "energy_J_m2": 2.921, "excess_volume_A": 0.24, "work_of_separation_J_m2": 4.91, "roomiest_hole_radius_A": 2.18, "roomiest_hole_radius_in_the_bulk_A": 1.77, "repeat_in_coincidence_cells": 3, "found_by": "A search of 2,034 trials on interatomic potentials, ranked by the learned PET-MAD, varied the grains' slide, the boundary's number of atoms and its repeat, at the crystal's composition. r²SCAN relaxed the lowest candidates, and this is the lowest of those that ended soundly, or the simplest that ties with it. Another form lies within 3% of its energy."}, "doubts": ["Some of these results are doubtful; see the notes after them."], "in_the_perfect_crystal": [{"defect": "B on a site", "searched": {"PET-MAD": {"starts": 5, "forms": 1}, "r²SCAN": {"forms": 1}}, "forms": [{"form": "A", "B": {"neighbours_A": {"W": [2.35, 2.35, 2.35, 2.35, 2.43]}, "next_atom_beyond_those_A": 3.24, "Voronoi_volume_A3": 14.9, "from_the_nearest_W_site_A": 0.78, "Bader_charge_e": -0.78}, "over_the_lowest_form_eV": {"r²SCAN": 0.0}}], "lowest_form_over_the_lowest_state_of_B_here_eV": {"r²SCAN": 0.6, "PBEsol": 0.4, "RPBE": 0.55}}, {"defect": "B as an interstitial", "searched": {"PET-MAD": {"starts": 18, "forms": 1, "paths": 9}, "r²SCAN": {"forms": 1, "paths": 1}}, "forms": [{"form": "A", "B": {"neighbours_A": {"W": [1.97, 1.97, 2.21, 2.21, 2.21, 2.21]}, "next_atom_beyond_those_A": 3.55, "Voronoi_volume_A3": 9.6, "Bader_charge_e": -1.28}, "over_the_lowest_form_eV": {"r²SCAN": 0.0}}], "lowest_form_over_the_lowest_state_of_B_here_eV": {"r²SCAN": 0.0, "PBEsol": 0.0, "RPBE": 0.0}, "main_hops": [{"hop": 1, "between_forms": ["A", "A"], "atoms_that_move_A": [["B", 1.58]], "B_at_the_top": {"neighbours_A": {"W": [2.03, 2.03, 2.03, 2.03]}, "next_atom_beyond_those_A": 2.79, "Voronoi_volume_A3": 10.5, "Bader_charge_e": -0.98}, "top_over_its_two_ends_eV": {"r²SCAN": [1.7, 1.7]}, "top_over_the_lowest_form_eV": {"r²SCAN": 1.7}}], "lowest_route_in_any_direction": {"hops_in_a_repeat": 2, "repeat_A": 3.17, "highest_hop": 1, "migration_barrier_eV": {"r²SCAN": 1.7, "PBEsol": 1.6, "RPBE": 1.57}}}], "at_the_boundary": [{"defect": "B on a site", "searched": {"PET-MAD": {"starts": 64, "forms": 48}, "r²SCAN": {"forms": 4}}, "forms": [{"form": "A", "B": {"height_A": 2.45, "neighbours_A": {"W": [2.27, 2.34, 2.35, 2.48, 2.49, 2.5, 2.58, 2.79, 2.8]}, "next_atom_beyond_those_A": 3.01, "Voronoi_volume_A3": 12.0, "from_the_nearest_W_site_A": 0.49, "Bader_charge_e": -1.03}, "over_the_lowest_form_eV": {"r²SCAN": 0.0}}], "lowest_form_over_the_lowest_state_of_B_here_eV": {"r²SCAN": 0.0, "PBEsol": 0.0, "RPBE": 0.0}}, {"defect": "B as an interstitial", "searched": {"PET-MAD": {"starts": 224, "forms": 126, "paths": 2287}, "r²SCAN": {"forms": 44, "paths": 24, "further_tops_looked_at": 120}}, "forms": [{"form": "A", "B": {"height_A": 0.17, "neighbours_A": {"W": [2.21, 2.24, 2.28, 2.33, 2.4, 2.44, 2.6]}, "next_atom_beyond_those_A": 3.08, "Voronoi_volume_A3": 12.2, "Bader_charge_e": -1.04}, "over_the_lowest_form_eV": {"r²SCAN": 0.0}}, {"form": "B", "B": {"height_A": 0.91, "neighbours_A": {"W": [2.14, 2.17, 2.23, 2.28, 2.4, 2.46, 2.52, 2.69]}, "next_atom_beyond_those_A": 3.43, "Voronoi_volume_A3": 10.9, "Bader_charge_e": -1.13}, "host_atoms_well_off_their_sites": 1, "over_the_lowest_form_eV": {"r²SCAN": 0.07}}, {"form": "C", "B": {"height_A": 0.83, "neighbours_A": {"W": [2.06, 2.13, 2.3, 2.3, 2.31, 2.36, 2.42]}, "next_atom_beyond_those_A": 3.23, "Voronoi_volume_A3": 10.6, "Bader_charge_e": -1.14}, "over_the_lowest_form_eV": {"r²SCAN": 0.3}}, {"form": "D", "B": {"height_A": 0.98, "neighbours_A": {"W": [2.15, 2.21, 2.23, 2.25, 2.26, 2.35, 2.42]}, "next_atom_beyond_those_A": 3.42, "Voronoi_volume_A3": 10.9, "Bader_charge_e": -1.15}, "host_atoms_well_off_their_sites": 2, "over_the_lowest_form_eV": {"r²SCAN": 0.36}}, {"form": "E", "B": {"height_A": 0.33, "neighbours_A": {"W": [2.21, 2.24, 2.24, 2.24, 2.29, 2.4, 2.45]}, "next_atom_beyond_those_A": 3.36, "Voronoi_volume_A3": 11.2, "Bader_charge_e": -1.1}, "host_atoms_well_off_their_sites": 2, "over_the_lowest_form_eV": {"r²SCAN": 0.79}}, {"form": "F", "B": {"height_A": 0.0, "neighbours_A": {"W": [2.1, 2.11, 2.33, 2.34, 2.35, 2.35, 2.37]}, "next_atom_beyond_those_A": 3.46, "Voronoi_volume_A3": 11.0, "Bader_charge_e": -1.15}, "over_the_lowest_form_eV": {"r²SCAN": 0.93}}, {"form": "G", "B": {"height_A": 0.25, "neighbours_A": {"W": [2.2, 2.24, 2.31, 2.33, 2.37, 2.5, 2.52]}, "next_atom_beyond_those_A": 3.3, "Voronoi_volume_A3": 12.2, "Bader_charge_e": -1.09}, "host_atoms_well_off_their_sites": 4, "over_the_lowest_form_eV": {"r²SCAN": 0.93}}, {"form": "H", "B": {"height_A": 0.45, "neighbours_A": {"W": [2.18, 2.29, 2.31, 2.34, 2.34, 2.44, 2.73, 2.86]}, "next_atom_beyond_those_A": 3.48, "Voronoi_volume_A3": 12.3, "Bader_charge_e": -1.01}, "host_atoms_well_off_their_sites": 4, "over_the_lowest_form_eV": {"r²SCAN": 1.02}}, {"form": "I", "B": {"height_A": 2.17, "neighbours_A": {"W": [2.06, 2.09, 2.2, 2.21, 2.21, 2.26]}, "next_atom_beyond_those_A": 3.38, "Voronoi_volume_A3": 10.5, "Bader_charge_e": -1.29}, "over_the_lowest_form_eV": {"r²SCAN": 1.12}}, {"form": "J", "B": {"height_A": 0.14, "neighbours_A": {"W": [2.11, 2.2, 2.25, 2.38, 2.4, 2.52, 2.54, 2.68]}, "next_atom_beyond_those_A": 3.32, "Voronoi_volume_A3": 11.4, "Bader_charge_e": -1.08}, "host_atoms_well_off_their_sites": 2, "over_the_lowest_form_eV": {"r²SCAN": 1.37}}, {"form": "K", "B": {"height_A": 0.03, "neighbours_A": {"W": [2.16, 2.17, 2.28, 2.29, 2.32, 2.34, 2.43]}, "next_atom_beyond_those_A": 3.27, "Voronoi_volume_A3": 11.2, "Bader_charge_e": -1.11}, "host_atoms_well_off_their_sites": 3, "over_the_lowest_form_eV": {"r²SCAN": 1.5}}, {"form": "L", "B": {"height_A": 0.99, "neighbours_A": {"W": [2.08, 2.16, 2.26, 2.37, 2.44, 2.45, 2.64]}, "next_atom_beyond_those_A": 3.06, "Voronoi_volume_A3": 11.6, "Bader_charge_e": -1.05}, "host_atoms_well_off_their_sites": 2, "over_the_lowest_form_eV": {"r²SCAN": 2.12}}], "main_hops": [{"hop": 1, "between_forms": ["H", "J"], "atoms_that_move_A": [["B", 1.55], ["W", 0.98]], "B_at_the_top": {"height_A": 0.14, "neighbours_A": {"W": [2.11, 2.2, 2.25, 2.38, 2.4, 2.52, 2.54, 2.68]}, "next_atom_beyond_those_A": 3.32, "Voronoi_volume_A3": 11.4, "Bader_charge_e": -1.08}, "top": "Its higher end, as no barrier was found between the two.", "top_over_its_two_ends_eV": {"r²SCAN": [0.35, 0.0]}, "top_over_the_lowest_form_eV": {"r²SCAN": 1.37}}, {"hop": 2, "between_forms": ["K", "F"], "atoms_that_move_A": [["W", 1.18], ["W", 1.12], ["W", 0.87]], "W_at_the_top": {"height_A": 0.47, "neighbours_A": {"W": [2.52, 2.66, 2.71, 2.72, 2.78, 2.79, 2.91, 2.96, 3.03, 3.13, 3.17, 3.24]}, "next_atom_beyond_those_A": 3.95, "Voronoi_volume_A3": 16.5, "Bader_charge_e": -0.09}, "top": "Its higher end, as no barrier was found between the two.", "top_over_its_two_ends_eV": {"r²SCAN": [0.0, 0.57]}, "top_over_the_lowest_form_eV": {"r²SCAN": 1.5}}, {"hop": 3, "between_forms": ["G", "F"], "atoms_that_move_A": [["W", 1.38], ["B", 1.32], ["W", 1.19], ["W", 0.92], ["W", 0.87]], "B_at_the_top": {"height_A": 0.05, "neighbours_A": {"W": [2.13, 2.18, 2.19, 2.3, 2.35, 2.59]}, "next_atom_beyond_those_A": 2.88, "Voronoi_volume_A3": 11.8, "Bader_charge_e": -0.99}, "top_over_its_two_ends_eV": {"r²SCAN": [0.83, 0.83]}, "top_over_the_lowest_form_eV": {"r²SCAN": 1.76}}, {"hop": 4, "between_forms": ["E", "K"], "atoms_that_move_A": [["B", 2.12]], "B_at_the_top": {"height_A": 0.02, "neighbours_A": {"W": [2.1, 2.16, 2.19, 2.38, 2.58, 2.6, 2.63]}, "next_atom_beyond_those_A": 3.0, "Voronoi_volume_A3": 12.1, "Bader_charge_e": -0.88}, "top_over_its_two_ends_eV": {"r²SCAN": [0.99, 0.28]}, "top_over_the_lowest_form_eV": {"r²SCAN": 1.78}}, {"hop": 5, "between_forms": ["D", "E"], "atoms_that_move_A": [["B", 2.3], ["W", 0.99], ["W", 0.9]], "B_at_the_top": {"height_A": 0.77, "neighbours_A": {"W": [2.07, 2.09, 2.14, 2.19, 2.28]}, "next_atom_beyond_those_A": 2.99, "Voronoi_volume_A3": 12.0, "Bader_charge_e": -0.99}, "top_over_its_two_ends_eV": {"r²SCAN": [1.61, 1.18]}, "top_over_the_lowest_form_eV": {"r²SCAN": 1.97}}, {"hop": 6, "between_forms": ["L", "I"], "atoms_that_move_A": [["B", 1.42], ["W", 0.92]], "B_at_the_top": {"height_A": 0.99, "neighbours_A": {"W": [2.08, 2.16, 2.26, 2.37, 2.44, 2.45, 2.64]}, "next_atom_beyond_those_A": 3.06, "Voronoi_volume_A3": 11.6, "Bader_charge_e": -1.05}, "top": "Its higher end, as no barrier was found between the two.", "top_over_its_two_ends_eV": {"r²SCAN": [0.0, 1.0]}, "top_over_the_lowest_form_eV": {"r²SCAN": 2.12}}, {"hop": 7, "between_forms": ["I", "C"], "atoms_that_move_A": [["B", 2.32]], "B_at_the_top": {"height_A": 1.54, "neighbours_A": {"W": [2.05, 2.08, 2.28, 2.43, 2.49]}, "next_atom_beyond_those_A": 2.74, "Voronoi_volume_A3": 12.4, "Bader_charge_e": -0.86}, "top_over_its_two_ends_eV": {"r²SCAN": [1.18, 2.0]}, "top_over_the_lowest_form_eV": {"r²SCAN": 2.3}}, {"hop": 8, "between_forms": ["F", "L"], "atoms_that_move_A": [["B", 1.5], ["W", 0.97], ["W", 0.9]], "B_at_the_top": {"height_A": 0.63, "neighbours_A": {"W": [2.03, 2.08, 2.22, 2.22, 2.27]}, "next_atom_beyond_those_A": 2.95, "Voronoi_volume_A3": 11.7, "Bader_charge_e": -1.01}, "top_over_its_two_ends_eV": {"r²SCAN": [1.48, 0.28]}, "top_over_the_lowest_form_eV": {"r²SCAN": 2.4}}], "lowest_route_along_[1-10]": {"hops_in_a_repeat": 12, "repeat_A": {"[1-10]": 13.44, "[11-4]": 0.0}, "highest_hop": 4, "migration_barrier_eV": {"r²SCAN": 1.78, "PBEsol": 1.75, "RPBE": 1.68}}, "lowest_route_along_[11-4]": {"hops_in_a_repeat": 8, "repeat_A": {"[1-10]": 2.24, "[11-4]": 6.72}, "highest_hop": 8, "migration_barrier_eV": {"r²SCAN": 2.4, "PBEsol": 2.36, "RPBE": 2.18}}}], "result": {"in the perfect crystal": {"carried_in_r²SCAN_by": "B as an interstitial", "activation_energy_eV": {"r²SCAN": 1.7, "PBEsol": 1.6, "RPBE": 1.57}}, "along [1-10]": {"carried_in_r²SCAN_by": "B as an interstitial", "activation_energy_eV": {"r²SCAN": 1.83, "PBEsol": 1.94, "RPBE": 1.81}}, "along [11-4]": {"carried_in_r²SCAN_by": "B as an interstitial", "activation_energy_eV": {"r²SCAN": 2.46, "PBEsol": 2.55, "RPBE": 2.31}}, "segregation_energy_eV_negative_if_bound": {"r²SCAN": -3.47, "PBEsol": -3.55, "RPBE": -3.22}, "easiest_top_over_the_lowest_state_in_the_perfect_crystal_eV": {"r²SCAN": -1.64, "PBEsol": -1.61, "RPBE": -1.41}, "easiest_direction_less_the_perfect_crystal_eV": {"r²SCAN": 0.14, "PBEsol": 0.34, "RPBE": 0.25}, "agreement": "The methods agree on the sign. In r²SCAN, PBEsol and RPBE the activation energy is higher along the boundary. They span 0.20 eV, or 59% of the largest.", "with_the_segregation_energy_counted": {"about": "That difference plus the segregation energy is the change in the activation energy of the flux of B, while it's dilute and in equilibrium with the perfect crystal. A strongly bound one soon fills its sites, and then gains less.", "easiest_direction_less_the_perfect_crystal_eV": {"r²SCAN": -3.33, "PBEsol": -3.21, "RPBE": -2.97}, "agreement": "The methods agree on the sign. In r²SCAN, PBEsol and RPBE that flux has a lower activation energy along the boundary. They span 0.36 eV, or 11% of the largest."}, "log10_rates": {"about": "The common logarithm of (kT/h) exp(−E/kT), per second, with that activation energy as E. The prefactor is assumed, and entropies and correlation are left out, so it may be off by a few powers of ten.", "at_100_C": {"easiest direction": {"r²SCAN": -11.8, "PBEsol": -13.3, "RPBE": -11.6, "spread": 1.7}, "perfect crystal": {"r²SCAN": -10.1, "PBEsol": -8.7, "RPBE": -8.3, "spread": 1.8}}, "at_400_C": {"easiest direction": {"r²SCAN": -0.6, "PBEsol": -1.4, "RPBE": -0.4, "spread": 1.0}, "perfect crystal": {"r²SCAN": 0.4, "PBEsol": 1.2, "RPBE": 1.4, "spread": 1.0}}}}, "structures": {"of": "B as an interstitial, at the boundary, relaxed in r²SCAN", "cell_A": [[11.2041, -6.7224, 0.0], [2.2408, 6.7224, 0.0], [0.0, 0.0, 26.5355]], "boundary_at_z_A": 13.27, "symbols": "W W W W W W W W W W W W W W W W W W W W W W W W W W W W W W W W W W W W W W W W W W W W W W W W W W W W W W W W W W W W W W W W W W W W W W W W W W W W W W W W W W W W W W W W W W W W W W W W W W W W W W W W W W W W W W W W W W W W W W W W W W W W W W W W W W W W W W W W W W W W W W W W W W W W B", "lowest_form_A": [[1.91, 5.36, 0.0], [10.33, -1.67, 0.23], [5.7, 3.0, 0.77], [1.04, 2.96, 0.8], [7.98, -3.82, 0.98], [3.44, 1.23, 1.16], [7.95, 1.4, 1.28], [10.16, -5.34, 1.3], [5.78, 0.05, 1.89], [1.16, 0.06, 1.93], [3.32, 0.08, 24.6], [12.12, 0.03, 24.6], [9.99, 1.42, 25.21], [5.56, 1.39, 25.25], [1.02, 1.23, 25.32], [9.93, -3.83, 25.56], [7.91, 3.0, 25.69], [3.28, 2.98, 25.76], [7.58, -1.69, 26.28], [4.79, -1.35, 26.51], [4.48, 5.33, 26.53], [10.2, 0.08, 2.02], [3.48, -1.5, 2.43], [8.01, -1.5, 2.43], [12.38, -1.51, 2.51], [3.45, 3.73, 2.73], [5.73, -2.99, 2.81], [10.19, -3.01, 2.93], [5.7, 2.24, 3.42], [1.24, 2.24, 3.46], [7.96, -4.49, 3.53], [3.47, 0.76, 3.95], [7.95, 0.76, 3.99], [10.21, -5.97, 4.03], [5.72, -0.76, 4.49], [3.48, 5.95, 4.52], [10.2, -0.76, 4.57], [5.72, 4.47, 5.01], [7.96, -2.24, 5.05], [12.45, -2.26, 5.07], [3.48, 2.98, 5.53], [7.96, 2.99, 5.53], [10.21, -3.74, 5.59], [5.71, 1.49, 6.06], [1.25, 1.49, 6.11], [10.21, 1.49, 6.12], [3.48, -0.01, 6.6], [7.96, -0.01, 6.62], [12.46, -0.01, 6.65], [5.72, -1.51, 7.12], [3.49, 5.22, 7.14], [10.22, -1.51, 7.18], [5.72, 3.72, 7.65], [7.97, -3.01, 7.7], [12.46, -3.0, 7.71], [7.96, 2.23, 8.17], [3.49, 2.23, 8.21], [10.22, -4.48, 8.22], [5.72, 0.73, 8.69], [1.27, 0.77, 8.75], [10.22, 0.75, 8.72], [3.51, -0.76, 9.23], [7.97, -0.8, 9.24], [12.46, -0.76, 9.28], [3.49, 4.49, 9.72], [5.73, -2.28, 9.74], [10.22, -2.27, 9.8], [5.72, 2.97, 10.3], [1.28, 2.99, 10.46], [7.96, -3.77, 10.44], [7.94, 1.46, 10.71], [3.55, 1.47, 10.92], [10.24, -5.22, 10.81], [5.76, -0.11, 11.29], [10.16, -0.08, 11.31], [1.35, -0.02, 11.35], [3.53, -1.49, 11.92], [7.94, -1.42, 11.96], [12.42, -1.24, 12.05], [3.49, 3.95, 12.24], [5.62, -3.03, 12.4], [10.17, -2.99, 12.46], [5.94, 1.84, 12.95], [8.67, 1.33, 13.24], [8.98, -5.33, 13.26], [11.53, -5.36, 13.28], [3.04, 1.99, 13.66], [7.77, -3.0, 14.06], [12.29, -2.91, 14.12], [5.42, 3.87, 14.28], [9.99, -1.24, 14.45], [5.44, -1.34, 14.48], [3.22, 5.3, 14.6], [7.64, -0.03, 15.16], [12.25, -0.04, 15.22], [3.18, -0.02, 15.22], [9.95, 1.51, 15.71], [5.42, 1.53, 15.69], [1.0, 1.52, 15.82], [9.96, -3.71, 16.05], [7.7, 3.0, 16.06], [3.23, 3.03, 16.26], [7.71, -2.22, 16.68], [12.18, -2.23, 16.77], [5.48, 4.52, 16.8], [9.95, -0.75, 17.23], [5.46, -0.74, 17.24], [3.23, 5.98, 17.32], [7.71, 0.78, 17.76], [9.95, -5.94, 17.81], [3.24, 0.77, 17.84], [7.72, -4.46, 18.29], [5.48, 2.25, 18.31], [0.99, 2.26, 18.36], [9.95, -2.98, 18.81], [5.48, -2.97, 18.8], [3.23, 3.75, 18.89], [7.72, -1.48, 19.33], [12.19, -1.49, 19.39], [3.24, -1.48, 19.4], [9.96, 0.02, 19.87], [5.48, 0.02, 19.89], [0.99, 0.01, 19.93], [7.72, 1.52, 20.4], [9.96, -5.21, 20.42], [3.24, 1.51, 20.46], [7.72, -3.72, 20.92], [1.0, 3.0, 21.0], [5.49, 3.01, 20.98], [5.49, -2.22, 21.45], [9.96, -2.23, 21.47], [3.24, 4.48, 21.51], [7.74, -0.73, 21.95], [12.19, -0.77, 22.01], [3.25, -0.75, 22.01], [9.97, 0.77, 22.49], [5.5, 0.8, 22.52], [1.0, 0.76, 22.56], [9.98, -4.5, 23.02], [7.74, 2.27, 23.03], [3.25, 2.27, 23.09], [7.75, -2.99, 23.58], [12.19, -3.01, 23.74], [5.52, 3.76, 23.75], [5.56, -1.48, 24.0], [9.92, -1.5, 24.09], [3.23, 5.22, 24.09], [7.76, 0.1, 24.53], [4.34, 0.28, 13.09]], "top_of_the_easiest_route_A": [[1.91, 5.36, 0.0], [10.33, -1.67, 0.23], [5.7, 3.0, 0.77], [1.04, 2.96, 0.8], [7.98, -3.82, 0.98], [3.44, 1.23, 1.16], [7.95, 1.4, 1.28], [10.16, -5.34, 1.3], [5.78, 0.05, 1.89], [1.16, 0.06, 1.93], [3.32, 0.08, 24.6], [12.12, 0.03, 24.6], [9.99, 1.42, 25.21], [5.56, 1.39, 25.25], [1.02, 1.23, 25.32], [9.93, -3.83, 25.56], [7.91, 3.0, 25.69], [3.28, 2.98, 25.76], [7.58, -1.69, 26.28], [4.79, -1.35, 26.51], [4.48, 5.33, 26.53], [10.19, 0.07, 2.01], [3.48, -1.52, 2.43], [7.99, -1.52, 2.43], [12.37, -1.53, 2.5], [3.45, 3.7, 2.71], [5.72, -3.02, 2.8], [10.17, -3.03, 2.92], [5.69, 2.22, 3.42], [1.23, 2.21, 3.45], [7.94, -4.52, 3.53], [3.47, 0.72, 3.94], [7.94, 0.73, 3.99], [10.19, -6.0, 4.01], [5.71, -0.81, 4.49], [3.46, 5.9, 4.49], [10.17, -0.8, 4.56], [5.7, 4.42, 5.0], [7.94, -2.28, 5.05], [12.42, -2.31, 5.04], [3.46, 2.93, 5.5], [7.94, 2.94, 5.54], [10.18, -3.79, 5.58], [5.71, 1.43, 6.05], [1.22, 1.42, 6.06], [10.18, 1.44, 6.12], [3.47, -0.08, 6.57], [7.94, -0.07, 6.63], [12.42, -0.08, 6.62], [5.71, -1.57, 7.13], [3.47, 5.13, 7.1], [10.18, -1.57, 7.16], [5.71, 3.65, 7.63], [7.94, -3.07, 7.71], [12.42, -3.09, 7.64], [7.95, 2.16, 8.19], [3.47, 2.14, 8.14], [10.17, -4.58, 8.21], [5.7, 0.66, 8.69], [1.23, 0.63, 8.67], [10.18, 0.67, 8.75], [3.46, -0.86, 9.21], [7.95, -0.84, 9.27], [12.43, -0.86, 9.2], [3.48, 4.34, 9.71], [5.71, -2.32, 9.77], [10.16, -2.36, 9.77], [5.69, 2.87, 10.28], [1.22, 2.8, 10.24], [7.94, -3.82, 10.46], [7.92, 1.42, 10.75], [3.46, 1.36, 10.76], [10.2, -5.37, 10.82], [5.69, -0.11, 11.34], [10.28, -0.14, 11.42], [1.2, -0.19, 11.32], [3.42, -1.62, 11.82], [7.94, -1.42, 11.97], [12.49, -1.76, 11.7], [3.43, 3.5, 12.42], [5.61, -2.99, 12.44], [10.19, -3.0, 12.43], [5.8, 1.98, 12.95], [8.68, 1.38, 13.25], [9.0, -5.12, 13.34], [12.26, -4.73, 12.9], [3.41, 0.68, 13.23], [7.77, -2.9, 14.11], [12.36, -2.52, 14.26], [5.5, 4.19, 14.28], [9.98, -1.12, 14.47], [5.5, -1.2, 14.46], [3.33, 5.76, 14.04], [7.69, 0.07, 15.21], [12.31, 0.16, 15.34], [3.26, 0.09, 15.57], [9.98, 1.62, 15.76], [5.47, 1.65, 15.68], [1.08, 1.64, 15.68], [10.02, -3.59, 16.07], [7.73, 3.1, 16.06], [3.26, 3.15, 16.13], [7.75, -2.13, 16.71], [12.22, -2.11, 16.82], [5.51, 4.57, 16.86], [9.98, -0.64, 17.27], [5.52, -0.66, 17.3], [3.25, 6.07, 17.32], [7.73, 0.87, 17.79], [10.0, -5.83, 17.85], [3.26, 0.88, 17.94], [7.74, -4.36, 18.32], [5.51, 2.34, 18.33], [1.02, 2.36, 18.34], [9.98, -2.89, 18.82], [5.51, -2.9, 18.83], [3.26, 3.83, 18.88], [7.75, -1.41, 19.36], [12.22, -1.41, 19.41], [3.26, -1.42, 19.43], [9.99, 0.08, 19.89], [5.51, 0.08, 19.92], [1.02, 0.08, 19.95], [7.74, 1.58, 20.41], [9.99, -5.15, 20.43], [3.26, 1.58, 20.48], [7.75, -3.66, 20.94], [1.02, 3.06, 21.01], [5.51, 3.07, 21.01], [5.51, -2.17, 21.46], [9.98, -2.18, 21.48], [3.26, 4.53, 21.52], [7.76, -0.68, 21.96], [12.21, -0.72, 22.02], [3.27, -0.7, 22.03], [9.98, 0.81, 22.5], [5.51, 0.84, 22.54], [1.02, 0.8, 22.57], [9.99, -4.47, 23.03], [7.75, 2.3, 23.04], [3.26, 2.3, 23.1], [7.76, -2.96, 23.59], [12.2, -2.98, 23.76], [5.52, 3.78, 23.77], [5.56, -1.45, 24.01], [9.93, -1.48, 24.1], [3.24, 5.24, 24.09], [7.77, 0.12, 24.54], [9.91, -7.1, 13.25]]}, "notes_on_the_results": {"doubts": ["For B as an interstitial, at the boundary: in this narrow cell it can travel through its periodic image, by a closed row of displaced atoms or by leaving a part of itself behind, which is no lone defect's route. Such forms, and the hops whose proposed paths do so, were set aside. "]}, "run_times": ["search for forms and paths on the learned potential PET-MAD, 35 runs (128 to 149 atoms): 2 to 2,989 s each on 8 vCPUs (AMD EPYC, Intel Xeon).", "search for forms and paths on the learned potential PET-MAD, 2 runs (149 atoms): 2,569 to 6,820 s each on 16 vCPUs (AMD EPYC).", "force constants on the learned potential PET-MAD, from which DFT's optimiser starts, 32 runs (148 to 149 atoms): 37 to 532 s each on 8 vCPUs (AMD EPYC, Intel Xeon).", "r²SCAN relaxations of forms, paths and saddles in the DFT code, 37 runs (148 to 149 atoms): 16 to 265 s each on one H100.", "r²SCAN single point, with a search for lower electronic states, in the DFT code, 20 runs (128 to 149 atoms): 28 to 53 s each on one H100.", "PBEsol stresses of the perfect crystal, for its lattice, in the DFT code (1 atoms): 4 s on 16 vCPUs (AMD EPYC).", "PBEsol single point, with a search for lower electronic states, in the DFT code, 6 runs (129 to 149 atoms): 17 to 28 s each on one H100.", "RPBE stresses of the perfect crystal, for its lattice, in the DFT code (1 atoms): 5 s on 16 vCPUs (AMD EPYC).", "RPBE single point, with a search for lower electronic states, in the DFT code, 6 runs (128 to 149 atoms): 14 to 27 s each on one H100.", "r²SCAN single point, with a search for lower electronic states, in the DFT code, 2 runs (128 to 148 atoms): 241 to 828 s each on 16 vCPUs (AMD EPYC).", "PBEsol single point, with a search for lower electronic states, in the DFT code, 2 runs (128 to 148 atoms): 88 to 522 s each on 16 vCPUs (AMD EPYC, Intel Xeon).", "RPBE single point, with a search for lower electronic states, in the DFT code, 2 runs (128 to 148 atoms): 81 to 412 s each on 16 vCPUs (AMD EPYC, Intel Xeon).", "r²SCAN relaxations of forms, paths and saddles in the DFT code, 3 runs (128 to 129 atoms): 159 to 241 s each on 8 vCPUs (AMD EPYC).", "PBEsol single point, with a search for lower electronic states, in the DFT code, 2 runs (128 to 129 atoms): 14 to 16 s each on one H200.", "r²SCAN single point, with a search for lower electronic states, in the DFT code (129 atoms): 30 s on one H200.", "RPBE single point, with a search for lower electronic states, in the DFT code, 2 runs (129 atoms): 15 to 21 s each on one H200."]}